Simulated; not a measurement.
{"compound": "Ti(C10H19BN)Cl3", "formula": "C10H19BCl3NTi", "g_per_mol": 318.3, "ligands_with_charges_guessed_from_their_bond_lengths": {"C10H19BN": "bound by 1 B and 3 C and 1 N", "Cl": "bound by 1 Cl"}, "crystal": "The start is a measured structure (at 273 K, Chen et al., 2016, doi:10.1021/acs.organomet.5b00779; COD 4086358). As it's used here, it's in P2_1/c and is made of molecules, with 4 C10H19BCl3NTi in a primitive cell.", "method": "Plane-wave PAW DFT in VASP 6.6.1, at 520 eV, without spin–orbit coupling. rev-vdW-DF2 relaxed the crystal, with its cell and in its starting symmetry unless a mode at Γ proved clearly unstable, and the free molecule. r²SCAN-D4, r²SCAN+rVV10 and, in all but the dearest crystals, PBE0-D4 are single points on those structures. The compound is taken to stay this crystal and to evaporate whole: melting, other crystal forms, the loss of a ligand and decomposition weren't calculated, so a value doesn't show that it can be sublimed. Each molecule is in a cube that keeps it over 9 Å from its images, with a dipole correction. The crystal's k-mesh is 3×2×1 for its energies, in a primitive cell of 6.6×12.9×17.1 Å, and repeats over at least 10.5 Å for its relaxation. PBE0's exact exchange is cut off at 7 Å in both phases. No larger or smaller molecule was tried in the vapour. Its vibrations weren't calculated, so it has no vapour pressure, and the crystal's stability is untested.", "known_errors": ["In a check against measurements, rev-vdW-DF2 met our marks for enthalpies and temperatures, but missed our mark for changes between like compounds. They're mostly halides, carbonyls, cyclopentadienyls and β-diketonates, with no amide or alkoxide. Some vibrations, single points and gases' shapes were redone after its first scores.", "On 69 measured crystals the enthalpy's mean error was 13% in rev-vdW-DF2, 13% in r²SCAN-D4, 19% in r²SCAN+rVV10 and 11% in PBE0-D4, with biases of +8%, +3%, +17% and +3%. Part of that is the measurements', as two of one compound differ by 13% on average, in the 39 that have several. In rev-vdW-DF2 the change between 92 like pairs was off by 14 kJ/mol (81% of its mean size), with the right sign in 40 of the 53 changes of 10 kJ/mol or more.", "On 29, the kelvins at which a measured pressure is reached were off by 8%, 12%, 8% and 12%, in that order of methods, and the pressures by a mean 1.0, 1.6, 1.0 and 1.7 powers of ten. For the 16 metal-organics, hypothetical packings included, log10 of the calculated pressure over the measured one averaged +1.2, +1.9, +0.1 and +2.4, and 9 M(acac)3's entropies of sublimation were 12 to 20% too high, which r²SCAN+rVV10's high enthalpies offset.", "Hypothetical packings were off by 24% in 25 enthalpies and 15% in 6 temperatures, in rev-vdW-DF2. The worst temperature, ZrBr4's, was off by -44%.", "A second DFT program, our DFT code, repeated 44 early crystals' static energies on the same structures. It differed by a mean 1.5% in r²SCAN+rVV10, but was always lower in rev-vdW-DF2: by 4 to 7% for compounds with carbon, and by up to 18% for halides.", "In small crystals, 680 eV (six tested) or finer grids (five) moved the static energies by 0.6% at most. Another 3 Å on the least vacuum and the mesh's least repeat (eleven) moved them by up to 0.3%, or 2% in SbI3. A larger cell for the vibrations moved six crystals' entropies by up to 1.6%, and their lowest optical modes by up to 7%, but in 39 whose first cell had forces of over 0.04 eV/Å it moved the entropy by up to 6%, and in 17 of those a low mode by 10 to 58%. ", "For a random 30 early molecules of over 35 atoms, a longer search of the gas's shapes, from another seed, gained at most 0.6 kJ/mol (0.3% of the static energy). "], "spin": {"net_unpaired_electrons": "0", "about": "The lowest that was found in r²SCAN, for the molecule in its starting shape. It's held in both phases, with the crystal's molecules parallel.", "others_in_kJ_per_mol_above_it": {"2": 185}}, "sublimation": [{"change": "Ti(C10H19BN)Cl3, crystal → Ti(C10H19BN)Cl3, gas", "static_energy_kJ_per_mol": {"rev-vdW-DF2": 119.0, "r²SCAN-D4": 102.6, "r²SCAN+rVV10": 120.4, "PBE0-D4": 102.8, "range": "17.8 kJ/mol, 16% of their mean size"}, "enthalpy_at_298_K_kJ_per_mol_guessed_as_2RT_less": {"rev-vdW-DF2": 114.0, "r²SCAN-D4": 97.6, "r²SCAN+rVV10": 115.4, "PBE0-D4": 97.9, "range": "17.8 kJ/mol, 17% of their mean size"}}], "parts_of_the_first_static_energy_kJ_per_mol": {"parting_the_rigid_molecules_in_rev-vdW-DF2": 121.5, "their_relaxing_in_the_gas_in_rev-vdW-DF2": -2.5, "the_D4_term_of_r²SCAN-D4": 60.2, "the_D4_term_of_PBE0-D4": 100.9}, "in_rev-vdW-DF2": {"mean_bonds_Å": {"measured": {"Ti–Cl": 2.243, "Ti–B": 2.527, "Ti–C": 2.332, "Ti–N": 2.326}, "relaxed_crystal": {"Ti–Cl": 2.25, "Ti–B": 2.524, "Ti–C": 2.339, "Ti–N": 2.338}, "gas": {"Ti–Cl": 2.237, "Ti–B": 2.528, "Ti–C": 2.351, "Ti–N": 2.35}}, "crystal": {"density_g_per_cm3": 1.468, "short_contacts_between_molecules_Å": {"Cl···H": 2.59, "Cl···C": 3.43, "H···H": 2.25}, "space_group": "P2_1/c", "hall_symbol": "-P 2ybc", "cell_Å_and_degrees": [6.557, 17.089, 13.838, 90.0, 111.758, 90.0], "fractional_sites": "Ti 0.3439 0.9552 0.7574; Cl 0.6628 0.9421 0.8961; Cl 0.3842 0.8740 0.6379; Cl 0.3770 0.0756 0.7012; N 0.1436 0.8738 0.8255; C 0.9110 0.8044 0.6362; C 0.0127 0.7595 0.8917; C 0.3685 0.7515 0.8606; C 0.3457 0.8288 0.0098; C 0.8247 0.0017 0.5908; C 0.0015 0.0867 0.8090; C 0.2206 0.8038 0.8968; C 0.9522 0.9624 0.6919; C 0.0360 0.0027 0.7891; C 0.1588 0.9498 0.8666; B 0.9982 0.8749 0.7135; H 0.7734 0.7749 0.6492; H 0.0340 0.7593 0.6407; H 0.8447 0.8261 0.5554; H 0.9076 0.7976 0.9178; H 0.0602 0.7083 0.9437; H 0.9163 0.7391 0.8126; H 0.5224 0.7816 0.8690; H 0.2876 0.7335 0.7790; H 0.4101 0.6982 0.9090; H 0.4923 0.8638 0.0184; H 0.3995 0.7756 0.0572; H 0.2406 0.8620 0.0414; H 0.6531 0.0111 0.5841; H 0.8193 0.9659 0.5238; H 0.8921 0.0595 0.5832; H 0.8381 0.0925 0.8141; H 0.0038 0.1245 0.7452; H 0.1255 0.1077 0.8825; H 0.2429 0.9620 0.9488"}, "gas": {"Ti(C10H19BN)Cl3": {"search": "The learned potential OrbMol-v2 relaxed 24 shaken starts, with any groups turned, and no other isomer tried. DFT relaxed the shape that it has in the crystal's start, and the potential's lowest. They ended within 0.3 kJ/mol. One ring was then turned halfway to its next atom and it was relaxed again, which gained under 0.3 kJ/mol, if anything.", "ligand_atoms_at_bonding_distance": "Ti has 1 B and 3 C and 3 Cl and 1 N", "dipole_D": 5.54, "structure_Å": "Ti 0.300 -0.668 0.539; Cl 2.253 -1.235 -0.427; Cl 0.849 0.691 2.229; Cl -0.340 -2.557 1.519; N -0.225 0.985 -1.046; C -1.401 2.666 0.805; C -0.149 3.077 -2.305; C 1.777 2.456 -0.793; C 1.413 1.237 -2.940; C -3.055 -0.299 1.190; C -2.224 -2.176 -1.236; C 0.714 1.926 -1.763; C -1.976 0.011 0.196; C -1.602 -0.864 -0.870; C -0.516 -0.295 -1.556; B -1.189 1.312 0.038; H -2.180 3.267 0.299; H -0.513 3.304 0.907; H -1.777 2.466 1.821; H -0.949 2.687 -2.954; H 0.478 3.756 -2.902; H -0.608 3.658 -1.495; H 2.445 1.648 -0.462; H 1.329 2.917 0.096; H 2.383 3.217 -1.307; H 2.002 0.368 -2.616; H 2.103 1.961 -3.396; H 0.699 0.927 -3.719; H -4.042 -0.001 0.791; H -2.905 0.258 2.127; H -3.110 -1.370 1.439; H -3.144 -1.992 -1.817; H -2.502 -2.758 -0.347; H -1.550 -2.787 -1.852; H 0.010 -0.706 -2.410"}}}, "run_times": ["r²SCAN single point on a molecule, to choose its spin, in VASP, 2 runs (35 atoms): 59 to 119 s each on 16 vCPUs (AMD EPYC).", "rev-vdW-DF2 relaxation of a crystal and its cell in VASP (140 atoms): 806 s on 16 vCPUs (AMD EPYC).", "single points on a crystal, up to r²SCAN+rVV10, in VASP (140 atoms): 1,168 s on 16 vCPUs (AMD EPYC).", "single points on a crystal, up to PBE0, in VASP (140 atoms): 5,129 s on 32 vCPUs (AMD EPYC).", "rev-vdW-DF2 single point on a molecule in its crystal's shape, in VASP (35 atoms): 105 s on 16 vCPUs (Intel Xeon).", "a search of a molecule's shapes, with the learned potential OrbMol-v2 (35 atoms): 75 s on 8 vCPUs (AMD EPYC).", "rev-vdW-DF2 relaxation of a molecule in VASP, 3 runs (35 atoms): 807 to 1,105 s each on 16 vCPUs (AMD EPYC).", "single points on a molecule, up to r²SCAN+rVV10, in VASP (35 atoms): 633 s on 16 vCPUs (AMD EPYC).", "single points on a molecule, up to PBE0, in VASP (35 atoms): 176 s on 16 vCPUs (AMD EPYC)."]}